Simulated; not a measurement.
{"formula": "CaNi2Zn2", "space_group": "I4/mmm", "property": "orbital make-up of the electronic states", "method": {"name": "r²SCAN, with Löwdin's projections of the states", "program": "our DFT code", "known_error": "In our tests on 61 crystals, our DFT code and VASP agreed within 0.05 eV on a centre and 1 point on a share nine times in ten, but another choice of orbitals often changes a share by 10 to 60% of itself, and typically moves a centre by 0.1 eV, or by 0.3 for an early metal's d and 0.7 for a metal's p."}, "notes": ["Our DFT code projects the states on free atoms' orbitals, made orthogonal by Löwdin's method, and our own script averages over energy, so counts and shares are approximate.", "A shell's centre is the mean energy of the middle 80% of its filled states, over all its element's atoms, and its marks are the means around their 10% and 90% points. Its count includes its share of the bonds, so a formally empty shell has one too.", "In our tests against measurement (in arXiv:1505.05245 and arXiv:2007.11150), r²SCAN put the d states of Zn and Cd 1.6 to 3.2 eV too high.", "Energies are from the Fermi level, and states are counted down to −12 eV, or −17 for Zn 3d. A shell may have gaps between its marks, so its centre is a mean and needn't be a level. Weight in a distant band can pull a mark far out, and the centre too.", "Densities of states are of both spins, and are converged to about 5%, except beside narrow peaks and in dips. Those at the Fermi level are averaged over about 0.1 eV, so beside a steep edge they take in its tail.", "The empty d shell of Ca is projected on for the shares, and not for the counts.", "The d shell of Ca is wide enough to take in part of the neighbours' states, so its weight at the Fermi level can be too high."], "caution": "Some of these results are doubtful; see the notes after them.", "structure": {"cell": {"a": 4.021, "c": 20.066}, "sites": [["Ca", "4e", 0, 0, 0.1304], ["Ni", "4d", 0, 0.5, 0.25], ["Ni", "4e", 0, 0, 0.4356], ["Zn", "4c", 0, 0.5, 0], ["Zn", "4e", 0, 0, 0.3151]], "relaxed_in": "r²SCAN", "starting_structure": "a calculated one from the Alexandria database"}, "values": {"filled_shells": {"Ni 3d": {"electrons_per_atom": 9.1, "centre_eV": -1.51, "lower_mark_eV": -2.7, "upper_mark_eV": -0.8}, "Zn 3d": {"electrons_per_atom": 10.0, "centre_eV": -7.21, "lower_mark_eV": -7.6, "upper_mark_eV": -7.0}}, "states_at_the_fermi_level_per_eV_per_atom": 0.39, "mean_states_per_eV_per_atom_in_ranges_from_the_fermi_level": {"−1.5 to 0 eV": 1.48, "−0.3 to 0 eV": 0.46, "0 to 0.3 eV": 0.35, "0 to 1.5 eV": 0.48}, "shares_at_the_fermi_level_percent": {"Ni 3d": 32, "Ca 3d": 14, "Zn 3d": 1, "the rest": 53}, "states_at_the_fermi_level_per_eV_per_atom_of_its_element": {"Ca 3d": 0.27, "Ni 3d": 0.32, "Zn 3d": 0.009}}, "ground_state": {"method": "r²SCAN", "program": "our DFT code", "energy_above_hull_meV_per_atom": 68, "magnetic_order": "none"}, "notes_on_the_results": {"notes": ["Within 1.5 eV of the Fermi level the density of states, per eV and atom and averaged over about 0.1 eV, is highest (3.03) at −1.05 eV. It stays above half of that from −2.03 to −0.83 eV, which reaches beyond those 1.5 eV. Within 1.5 eV of the Fermi level it is lowest (0.33) at +0.25 eV.", "The rest of the states lies in shells that aren't named, such as most elements' outer s, or in no orbital, as between the atoms. At the Fermi level it is so large that the named shells are a poor description. Most metals' empty p shells aren't projected on, so their neighbours' counts and shares take in part of that weight."]}, "run_times": {"this_property": ["Our DFT code, r²SCAN single point with density of states, 2 runs (10 atoms, 9×9×9 k-mesh, 17×17×17 k-mesh for the density of states): 27 to 35 s each on 16 vCPUs (AMD EPYC).", "Of these, the runs added for the analysis of the shells (methods run: r²SCAN) used 9.3 vCPU-minutes.", "Of these, the runs added for the analysis of the Fermi level (methods run: r²SCAN) used 7.2 vCPU-minutes.", "A calculation may also rest on runs that weren't added for it."]}}